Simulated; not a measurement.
{"formula": "Tb2O2S", "space_group": "P-3m1", "property": "orbital make-up of the electronic states", "method": {"name": "r²SCAN, with Löwdin's projections of the states", "program": "our DFT code", "known_error": "In our tests on 61 crystals, our DFT code and VASP agreed within 0.05 eV on a centre and 1 point on a share nine times in ten, but another choice of orbitals often changes a share by 10 to 60% of itself, and typically moves a centre by 0.1 eV, or by 0.3 for an early metal's d and 0.7 for a metal's p."}, "notes": ["Our DFT code projects the states on free atoms' orbitals, made orthogonal by Löwdin's method, and our own script averages over energy, so counts and shares are approximate.", "A shell's centre is the mean energy of the middle 80% of its filled states, over all its element's atoms, and its marks are the means around their 10% and 90% points. Its count includes its share of the bonds, so a formally empty shell has one too.", "What a shell has below the lowest energy that is counted, as in the 2s bands of N, O and F, is left out, so its count can be short.", "Energies are from the valence-band top, and states are counted down to −12 eV. A shell may have gaps between its marks, so its centre is a mean and needn't be a level. Weight in a distant band can pull a mark far out, and the centre too.", "The shares of the highest filled and the lowest empty state are means over any states that are degenerate with them. Those within 0.3 eV can differ, since a flatter band nearby can outweigh that state.", "The rest of the states lies in shells that aren't named, such as most elements' outer s, or in no orbital, as between the atoms. Most metals' empty p shells aren't projected on, so their neighbours' counts and shares take in part of that weight.", "The d shell of Tb is wide enough to take in part of the neighbours' states, so its weight in the filled states can be too high.", "The remaining notes are on the crystal's structure and ground state.", "Tb is calculated as trivalent, with its 4f electrons held in the core, so their moment and levels are left out. Its PAW file is pslibrary's, regenerated with an added f projector that was set by agreement with VASP.", "Tb's filled 4f level can really lie above the anions' bands, and narrow the gap greatly.", "The gap in r²SCAN is usually too narrow, unless a real 4f level lies inside it."], "structure": {"cell": {"a": 3.812, "c": 6.618}, "sites": [["Tb", "2d", "1/3", "2/3", 0.2827], ["O", "2d", "1/3", "2/3", 0.6289], ["S", "1a", 0, 0, 0]], "relaxed_in": "r²SCAN", "starting_structure": "a calculated one from the Materials Project"}, "values": {"filled_shells": {"Tb 5d": {"electrons_per_atom": 1.4, "centre_eV": -2.91, "lower_mark_eV": -6.6, "upper_mark_eV": -1.2}, "O 2p": {"electrons_per_atom": 4.9, "centre_eV": -2.61, "lower_mark_eV": -3.7, "upper_mark_eV": -1.2}, "S 3p": {"electrons_per_atom": 4.8, "centre_eV": -1.48, "lower_mark_eV": -3.2, "upper_mark_eV": -0.5}}, "shares_within_0.3_eV_of_the_valence_band_top_percent": {"S 3p": 80, "O 2p": 13, "Tb 5d": 6, "the rest": 2}, "shares_within_0.3_eV_of_the_conduction_band_bottom_percent": {"Tb 5d": 85, "O 2p": 10, "S 3p": 1, "the rest": 4}, "shares_of_the_highest_filled_state_percent": {"S 3p": 86, "O 2p": 11, "Tb 5d": 2, "the rest": 1}, "shares_of_the_lowest_empty_state_percent": {"Tb 5d": 88, "O 2p": 8, "the rest": 4}}, "ground_state": {"method": "r²SCAN", "program": "our DFT code", "energy_above_hull_meV_per_atom": 0, "magnetic_order_without_4f_moments": "none"}, "run_times": {"this_property": ["Our DFT code, r²SCAN single point with density of states (5 atoms, 256 k-points, 2,601-point k-mesh for the density of states): 15 s on 4 vCPUs (AMD EPYC)."]}}